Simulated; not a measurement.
{"series": "Exchange of X in GaX3 with H2S, in the gas", "what_changes": "the ligand X", "about": "These values are gathered from the members' own records, and the series may have further members that aren't given here. A pair of members is compared in the methods that have both. The methods disagree on it if two put it in opposite orders, each by more than any stated margin, and it's otherwise too close to tell if one is within that margin. Signs are counted likewise. A percentage is null where the mean size is within the margin. Agreement between methods doesn't show that they're right.", "quantities": [{"quantity": "the reaction's enthalpy at 298 K, in kJ/mol", "methods_and_checks": ["Single points, in Gaussian bases, on PBE0-D3(BJ) structures, with shared vibrational and spin–orbit terms. CCSD(T) is in a triple-zeta basis, with MP2's correction to quadruple zeta. A member may never have been made. The check that follows covers only the members that are marked as within it. On 30 measured exchange enthalpies (nearly all the mean, per ligand, of replacing all of a centre's halides, methyls or hydrides with HF or water), ωB97M-V is off by a mean of 5 kJ/mol (11%), and passes the marks that were set beforehand."], "members": [{"member": "GaH3 (X = H)", "ωB97M-V": -81.4, "PBE0-D3(BJ)": -85.8, "r²SCAN-D4": -91.9, "ωB97M(2)": -84.6, "CCSD(T)": -86.6}, {"member": "GaMe3 (X = Me)", "ωB97M-V": -112.6, "PBE0-D3(BJ)": -117.4, "r²SCAN-D4": -120.7, "ωB97M(2)": -115.6, "CCSD(T)": -114.3}, {"member": "GaEt3 (X = Et)", "ωB97M-V": -121.8, "PBE0-D3(BJ)": -127.0, "r²SCAN-D4": -129.8, "ωB97M(2)": -124.8, "CCSD(T)": -122.7}, {"member": "GaF3 (X = F)", "ωB97M-V": -23.4, "PBE0-D3(BJ)": -29.8, "r²SCAN-D4": -22.9, "ωB97M(2)": -22.1, "CCSD(T)": -24.9}, {"member": "GaBr3 (X = Br)", "ωB97M-V": 28.2, "PBE0-D3(BJ)": 26.9, "r²SCAN-D4": 26.9, "ωB97M(2)": 29.2, "CCSD(T)": 27.6}, {"member": "GaI3 (X = I)", "ωB97M-V": 33.8, "PBE0-D3(BJ)": 35.2, "r²SCAN-D4": 33.0, "ωB97M(2)": 36.4, "CCSD(T)": 34.9}, {"member": "Ga(NMe2)3 (X = NMe2, dimethylamido)", "ωB97M-V": -55.5, "PBE0-D3(BJ)": -62.0, "r²SCAN-D4": -58.8, "ωB97M(2)": -56.0, "CCSD(T)": -53.3}, {"member": "Ga(NEtMe)3 (X = NEtMe, ethylmethylamido)", "ωB97M-V": -59.6, "PBE0-D3(BJ)": -66.6, "r²SCAN-D4": -63.7, "ωB97M(2)": -60.7, "CCSD(T)": -58.1}, {"member": "Ga(NEt2)3 (X = NEt2, diethylamido)", "ωB97M-V": -59.2, "PBE0-D3(BJ)": -67.2, "r²SCAN-D4": -63.7, "ωB97M(2)": -61.8, "CCSD(T)": -59.5}, {"member": "Ga(OMe)3 (X = OMe, methoxo)", "ωB97M-V": -37.7, "PBE0-D3(BJ)": -44.5, "r²SCAN-D4": -38.8, "ωB97M(2)": -35.7, "CCSD(T)": -34.4}, {"member": "Ga(OEt)3 (X = OEt, ethoxo)", "ωB97M-V": -32.9, "PBE0-D3(BJ)": -39.8, "r²SCAN-D4": -33.5, "ωB97M(2)": -31.3, "CCSD(T)": -29.8}, {"member": "Ga(OtBu)3 (X = OtBu, tert-butoxo)", "ωB97M-V": -24.3, "PBE0-D3(BJ)": -33.0, "r²SCAN-D4": -25.9, "ωB97M(2)": -22.5, "CCSD(T)": -21.1}], "agreement": {"margin": 4.0, "all methods": {"on_each_member's_sign": {"agree": 12, "disagree": 0}, "on_each_pair's_order": {"agree": 63, "disagree": 0, "too_close_to_tell": 3}}, "PBE0-D3(BJ) against ωB97M-V": {"on_each_member's_sign": {"agree": 12, "disagree": 0}, "on_each_pair's_order": {"agree": 63, "disagree": 0, "too_close_to_tell": 3}, "mean_difference": -5.38, "mean_absolute_difference_as_percent_of_the_mean_size": 10.1, "mean_absolute_difference_in_changes_between_members_as_percent_of_their_mean_size": 5.6}, "r²SCAN-D4 against ωB97M-V": {"on_each_member's_sign": {"agree": 12, "disagree": 0}, "on_each_pair's_order": {"agree": 63, "disagree": 0, "too_close_to_tell": 3}, "mean_difference": -3.62, "mean_absolute_difference_as_percent_of_the_mean_size": 6.6, "mean_absolute_difference_in_changes_between_members_as_percent_of_their_mean_size": 7.3}, "ωB97M(2) against ωB97M-V": {"on_each_member's_sign": {"agree": 12, "disagree": 0}, "on_each_pair's_order": {"agree": 63, "disagree": 0, "too_close_to_tell": 3}, "mean_difference": -0.258, "mean_absolute_difference_as_percent_of_the_mean_size": 3.5, "mean_absolute_difference_in_changes_between_members_as_percent_of_their_mean_size": 4.7}, "CCSD(T) against ωB97M-V": {"on_each_member's_sign": {"agree": 12, "disagree": 0}, "on_each_pair's_order": {"agree": 63, "disagree": 0, "too_close_to_tell": 3}, "mean_difference": 0.35, "mean_absolute_difference_as_percent_of_the_mean_size": 3.7, "mean_absolute_difference_in_changes_between_members_as_percent_of_their_mean_size": 5.3}}}, {"quantity": "the saddle point's enthalpy over the separate reactants at 298 K, in kJ/mol", "methods_and_checks": ["Single points, in Gaussian bases, on PBE0-D3(BJ) structures, with shared vibrational and spin–orbit terms. CCSD(T) is in a triple-zeta basis, with MP2's correction to quadruple zeta. A member may never have been made. The check that follows covers only the members that are marked as within it. A check on 9 measured activation energies (of β-hydride elimination from alkyls of B, Al and Ga, and of the decay of SiH4, Si2H6 and GeH4) missed its marks, as only 5 gave a saddle in PBE0. With ωB97M-V added for such saddles, 9 of the same cases give one, and ωB97M-V is off by a mean of 10 kJ/mol (6.3%), and most on Si2H6, whose saddle lies under its products. Its changes between like molecules are 83% off, and too few are clear for a verdict. Any complex of the two reactants isn't calculated here. Where a Lewis acid meets a base such as NH3 or H2O, the barrier from their complex can be higher by 100 kJ/mol or more."], "members": [{"member": "GaH3 (X = H)", "ωB97M-V": 38.0, "PBE0-D3(BJ)": 13.6, "r²SCAN-D4": 5.3, "ωB97M(2)": 38.2, "CCSD(T)": 35.9}, {"member": "GaMe3 (X = Me)", "ωB97M-V": 52.2, "PBE0-D3(BJ)": 30.0, "r²SCAN-D4": 23.0, "ωB97M(2)": 52.6, "CCSD(T)": 50.9}, {"member": "GaEt3 (X = Et)", "ωB97M-V": 43.8, "PBE0-D3(BJ)": 21.6, "r²SCAN-D4": 15.9, "ωB97M(2)": 43.6, "CCSD(T)": 41.6}, {"member": "GaF3 (X = F)", "note": "The saddle lies below the separate reactants, which first bind to each other. In enthalpy the saddle lies below the separate products, so parting those takes more than this barrier.", "ωB97M-V": -30.0, "PBE0-D3(BJ)": -43.0, "r²SCAN-D4": -50.3, "ωB97M(2)": -26.8, "CCSD(T)": -25.7}, {"member": "GaBr3 (X = Br)", "note": "In enthalpy the saddle lies below the separate products, so parting those takes more than this barrier.", "ωB97M-V": 26.6, "PBE0-D3(BJ)": 8.2, "r²SCAN-D4": 6.4, "ωB97M(2)": 28.2, "CCSD(T)": 26.0}, {"member": "GaI3 (X = I)", "ωB97M-V": 38.6, "PBE0-D3(BJ)": 20.2, "r²SCAN-D4": 19.8, "ωB97M(2)": 40.6, "CCSD(T)": 37.3}, {"member": "Ga(NMe2)3 (X = NMe2, dimethylamido)", "note": "The saddle lies below the separate reactants, which first bind to each other.", "ωB97M-V": -1.1, "PBE0-D3(BJ)": -16.1, "r²SCAN-D4": -19.2, "ωB97M(2)": -1.2, "CCSD(T)": -1.9}, {"member": "Ga(NEtMe)3 (X = NEtMe, ethylmethylamido)", "note": "The saddle lies below the separate reactants, which first bind to each other.", "ωB97M-V": -5.0, "PBE0-D3(BJ)": -19.0, "r²SCAN-D4": -21.9, "ωB97M(2)": -4.3, "CCSD(T)": -4.7}, {"member": "Ga(NEt2)3 (X = NEt2, diethylamido)", "note": "The saddle lies below the separate reactants, which first bind to each other.", "ωB97M-V": -4.3, "PBE0-D3(BJ)": -15.6, "r²SCAN-D4": -16.8, "ωB97M(2)": -3.0}, {"member": "Ga(OMe)3 (X = OMe, methoxo)", "note": "The saddle lies below the separate reactants, which first bind to each other.", "ωB97M-V": -19.3, "PBE0-D3(BJ)": -34.1, "r²SCAN-D4": -38.3, "ωB97M(2)": -18.0, "CCSD(T)": -17.5}, {"member": "Ga(OEt)3 (X = OEt, ethoxo)", "note": "The saddle lies below the separate reactants, which first bind to each other.", "ωB97M-V": -18.8, "PBE0-D3(BJ)": -33.0, "r²SCAN-D4": -36.1, "ωB97M(2)": -17.7, "CCSD(T)": -17.5}, {"member": "Ga(OtBu)3 (X = OtBu, tert-butoxo)", "note": "The saddle lies below the separate reactants, which first bind to each other.", "ωB97M-V": -19.6, "PBE0-D3(BJ)": -32.7, "r²SCAN-D4": -35.2, "ωB97M(2)": -17.4}], "agreement": {"margin": 4.0, "all methods": {"on_each_member's_sign": {"agree": 10, "disagree": 0, "too_close_to_tell": 2}, "on_each_pair's_order": {"agree": 56, "disagree": 0, "too_close_to_tell": 10}}, "PBE0-D3(BJ) against ωB97M-V": {"on_each_member's_sign": {"agree": 11, "disagree": 0, "too_close_to_tell": 1}, "on_each_pair's_order": {"agree": 58, "disagree": 0, "too_close_to_tell": 8}, "mean_difference": -16.8, "mean_absolute_difference_as_percent_of_the_mean_size": 67.6, "mean_absolute_difference_in_changes_between_members_as_percent_of_their_mean_size": 14.4}, "r²SCAN-D4 against ωB97M-V": {"on_each_member's_sign": {"agree": 11, "disagree": 0, "too_close_to_tell": 1}, "on_each_pair's_order": {"agree": 56, "disagree": 0, "too_close_to_tell": 10}, "mean_difference": -20.7, "mean_absolute_difference_as_percent_of_the_mean_size": 83.6, "mean_absolute_difference_in_changes_between_members_as_percent_of_their_mean_size": 19.6}, "ωB97M(2) against ωB97M-V": {"on_each_member's_sign": {"agree": 10, "disagree": 0, "too_close_to_tell": 2}, "on_each_pair's_order": {"agree": 58, "disagree": 0, "too_close_to_tell": 8}, "mean_difference": 1.14, "mean_absolute_difference_as_percent_of_the_mean_size": 4.8, "mean_absolute_difference_in_changes_between_members_as_percent_of_their_mean_size": 3.5}, "CCSD(T) against ωB97M-V": {"on_each_member's_sign": {"agree": 9, "disagree": 0, "too_close_to_tell": 1}, "on_each_pair's_order": {"agree": 42, "disagree": 0, "too_close_to_tell": 3}, "mean_difference": -0.06, "mean_absolute_difference_as_percent_of_the_mean_size": 5.9, "mean_absolute_difference_in_changes_between_members_as_percent_of_their_mean_size": 6.4}}}]}